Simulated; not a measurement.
{"formula": "CaCu2F8", "space_group": "I422", "property": "electric field gradients and quadrupole couplings", "method": {"name": "r²SCAN", "program": "dft", "known_error": "In our tests on 74 crystals, 83 quadrupole couplings of various elements lay typically 10% from the measured ones, and within 25% four times in five, though small ones can be far off."}, "notes": ["The gradients are for atoms at rest. Vzz is the tensor's principal value of largest size. A coupling is the size of eQVzz/h, for the isotope's tabulated quadrupole moment Q (Stone, IAEA, INDC(NDS)-0833, 2021).", "The remaining notes are on the crystal's structure and ground state.", "In our tests on oxides and fluorides of Cu or Ag that is beyond divalent, the gap in r²SCAN was typically 45 to 65% narrower than HSE06's, which may itself be too wide."], "structure": {"cell": {"a": 5.328, "c": 10.213}, "sites": [["Ca", "2a", 0, 0, 0], ["Cu", "4d", 0, 0.5, 0.25], ["F", "16k", 0.1607, 0.327, 0.8698]], "relaxed_in": "r²SCAN", "starting_structure": "a calculated one from the Alexandria database"}, "values": {"sites": {"Ca": {"Vzz_1e21_V_per_m2": 0.35, "asymmetry": 0.15, "isotope": "43Ca", "quadrupole_coupling_size_MHz": 0.343, "highest_NQR_line_MHz": 0.073}, "Cu": {"Vzz_1e21_V_per_m2": -24.2, "asymmetry": 0.03, "Vzz_axis": "at right angles to c", "isotope": "63Cu", "quadrupole_coupling_size_MHz": 129, "highest_NQR_line_MHz": 64.4}, "F": {"Vzz_1e21_V_per_m2": 20.6, "asymmetry": 0.12}}}, "ground_state": {"method": "r²SCAN", "program": "dft", "energy_above_hull_meV_per_atom": 75, "magnetic_order": "none"}, "notes_on_the_results": {"notes": ["Among the atoms of Cu, Vzz lies along 2 different directions.", "By Löwdin's projections, Cu's d orbitals hold 8.95 electrons, and dxy + dx²−y² − (dxz + dyz)/2 − dz² is −0.92, with z along the axis of Vzz. These counts move charge from anions to cations, so they compare only between sites with like neighbours, and to about 0.03 electron. A positive imbalance makes Vzz more positive, but uneven p orbitals, which aren't counted, often outweigh it.", "The remaining notes are on the crystal's structure and ground state.", "The crystal's relaxation began in space group I222 with 11 atoms in the primitive cell, and ended within 0.03 Å of the higher symmetry of space group I422."]}, "run_times": {"this_property": ["r²SCAN single point with electric field gradients (11 atoms, 245 k-points): 19 s on 4 vCPUs (AMD EPYC).", "r²SCAN single point (11 atoms, 245 k-points): 20 s on 4 vCPUs (AMD EPYC).", "Together these used 2.6 vCPU-minutes."]}}